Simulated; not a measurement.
{"formula": "CuAgAu", "space_group": "C2/m", "property": "Mössbauer parameters", "of": {"nucleus": "197Au"}, "method": {"name": "r²SCAN", "program": "dft", "known_error": "Those of linear gold(I) were 11 to 38% too small, and those of square-planar gold(III) up to 1.9 mm/s off, most of all where the measured one is near zero."}, "notes": ["Spin–orbit coupling is left out, which can move the gradients at and beside Au. In our tests it moved some heavy elements' by next to nothing, and Bi's in Bi₂Se₃ by over half."], "structure": {"cell": {"a": 9.357, "b": 2.829, "c": 7.645, "beta": 113.81}, "sites": [["Cu", "4i", 0.1827, 0, 0.0831], ["Ag", "4i", 0.1642, 0, 0.5892], ["Au", "4i", 0.4975, 0, 0.7821]], "relaxed_in": "r²SCAN", "starting_structure": "a calculated one from the Alexandria database"}, "values": {"sites": {"Au": {"isomer_shift_mm_per_s": null, "quadrupole_splitting_mm_per_s": 0.79, "Vzz_1e21_V_per_m2": 6.8, "asymmetry": 0.77, "Vzz_axis": "along c"}}}, "ground_state": {"method": "r²SCAN", "program": "dft", "energy_above_hull_meV_per_atom": 30, "magnetic_order": "none"}, "notes_on_the_results": {"notes": ["The parameters are for atoms at rest. Velocities are for the γ ray of 77.3 keV. The splitting has the sign of eQVzz, for the ground level's tabulated quadrupole moment Q of +547 mb (Stone, IAEA, INDC(NDS)-0833, 2021).", "At Au the isomer shift comes out as +1.42 mm/s.", "By Löwdin's projections in the DFT code, Au's d orbitals hold 9.77 electrons, and dxy + dx²−y² − (dxz + dyz)/2 − dz² is −0.02, with z along the axis of Vzz. These counts move charge from anions to cations, so they compare only between sites with like neighbours, and to about 0.03 electron. A positive imbalance makes Vzz more positive, but uneven p orbitals, which aren't counted, often outweigh it.", "The isomer shift is against a source in Pt, from the density at the nucleus by a straight line that is fitted to the measured shifts of 12 sites. It misses those by nearly a fifth of their range, so the shift isn't given as a value."]}, "run_times": {"this_property": ["r²SCAN single point with electric field gradients (6 atoms, 4,500 k-points): 80 s on 16 vCPUs (Intel Xeon).", "r²SCAN single point with electric field gradients on a coarser k-mesh as a check (6 atoms, 2,100 k-points): 56 s on 4 vCPUs (Intel Xeon).", "r²SCAN single point (6 atoms, 972 k-points): 53 s on 4 vCPUs (AMD EPYC).", "Together these used 29 vCPU-minutes."]}}